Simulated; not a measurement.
{"formula": "CdZnTe2", "space_group": "Cm", "property": "piezoelectric response", "method": {"name": "r²SCAN+rVV10, from the Berry phases and stresses of strained cells, the Born charges and the vibrations at Γ, at 0 K, with the response to a field in r²SCAN", "program": "dft", "known_error": "In our tests of r²SCAN on three crystals like wurtzite, d₃₃ was 2 to 20% from the measured one, and a soft crystal's coefficients, or those whose electrons' and atoms' parts largely cancel, can be much further off."}, "notes": ["The coefficients are the independent ones of one domain, in Voigt's notation, with x along a and y in the plane of a and b. e is for a held strain, and d for a free crystal.", "The values leave out spin–orbit coupling.", "The remaining notes are on the crystal's structure and ground state.", "The gap in r²SCAN+rVV10 is typically 20 to 30% too narrow, by our tests.", "With spin–orbit coupling a gap in r²SCAN+rVV10 is usually too narrow, so it needn't be nearer the real one than the gap without."], "caution": "Some of these results are doubtful; see the notes after them.", "values": {"largest_longitudinal_e_C_per_m2": 0.06, "largest_longitudinal_d_pC_per_N": 1.5, "largest_shear_d_pC_per_N": 3.3, "size_of_hydrostatic_d_pC_per_N": 0.8, "largest_longitudinal_g_mV_m_per_N": 17.1, "largest_thickness_coupling_k2_percent": 0.1, "largest_shear_thickness_coupling_k2_percent": 0.2, "largest_clamped_film_e31f_C_per_m2": 0.08, "largest_harvesting_figure_GPa": 0.1, "e_C_per_m2": {"e11": 0.02, "e12": 0.05, "e13": 0.03, "e15": -0.04, "e24": 0.03, "e26": 0.04, "e31": -0.03, "e32": 0.02, "e33": 0.06, "e35": 0.0}, "d_pC_per_N": {"d11": 0.4, "d12": 0.5, "d13": -0.1, "d15": -2.1, "d24": 2.1, "d26": 2.5, "d31": -1.3, "d32": 0.2, "d33": 1.5, "d35": 0.6}, "elastic_constants_GPa": {"C11": 75.0, "C12": 30.4, "C13": 36.4, "C22": 70.3, "C23": 35.7, "C33": 69.4, "C44": 16.3, "C55": 21.0, "C66": 15.2, "C15": 7.8, "C25": -3.0, "C35": -1.2, "C46": -1.2}}, "structure": {"cell": {"a": 16.469, "b": 4.433, "c": 7.714, "beta": 117.39}, "sites": [["Cd", "2a", 0, 0, 0], ["Cd", "2a", 0.2414, 0, 0.9093], ["Zn", "2a", 0.4921, 0, 0.4873], ["Zn", "2a", 0.7496, 0, 0.4172], ["Te", "2a", 0.0501, 0, 0.6985], ["Te", "2a", 0.3097, 0, 0.3185], ["Te", "2a", 0.5676, 0, 0.248], ["Te", "2a", 0.8088, 0, 0.7966]], "relaxed_in": "r²SCAN+rVV10", "starting_structure": "a calculated one from the Alexandria database"}, "ground_state": {"method": "r²SCAN+rVV10", "program": "dft", "energy_above_hull_meV_per_atom": 19, "magnetic_order": "none"}, "notes_on_the_results": {"notes": ["The longitudinal e is largest in size along (x, y, z) = (0.06, 0.00, 1.00), at +0.06 C/m². Of that, −0.29 comes from the electrons with the atoms held, and +0.35 from the atoms' shifts, to which the vibration at 178 cm⁻¹ (72% Zn and 28% Te, by kinetic energy) gives +0.21.", "A plate's most nearly longitudinal thickness vibration has a coupling k² of up to 0.1%, with the plate's normal along (x, y, z) = (0.06, 0.00, 1.00). Along it, the static permittivity with the cell held is 10.1, and the stiffness against stretching is 69 GPa. A shear thickness vibration's k² is up to 0.2%, with the normal along b. Its motion is along (x, y, z) = (0.85, 0.00, 0.53), with an e of 0.05 C/m² in size and a stiffness at zero field of 14.4 GPa. The static permittivity along that normal is 10.1.", "In a film that its substrate holds in the plane, the transverse coefficient e₃₁,f, which is the charge on its faces for a stretch in the plane, is up to 0.08 C/m² in size, with the film's normal along (x, y, z) = (0.88, 0.00, 0.48). With that normal, e₃₁,f is +0.08 C/m² for a stretch along (x, y, z) = (−0.48, 0.00, 0.88), against +0.06 for one across that. Of the +0.08, −0.60 comes from the electrons with the atoms held, and +0.68 from the atoms' shifts. The harvesting figure e₃₁,f²/ε is up to 0.1 GPa, with the normal along (x, y, z) = (0.88, 0.00, 0.48), where the film's relative permittivity is 10.5.", "In size, the largest longitudinal d is 1.5 pC/N, along (x, y, z) = (0.09, 0.46, 0.88). The largest voltage coefficient g of a plate with electrodes on its faces, which is d over the free crystal's permittivity, both along its normal, is 17.1 mV m/N, along (x, y, z) = (0.08, 0.43, 0.90). The largest shear coefficient of any cut is 3.3 pC/N in size, with the field along b, and the shear in a plane that contains the field. The hydrostatic coefficient, which is the polarisation that an equal pressure on all sides gives, is 0.8 pC/N in size.", "No total e here reaches 0.1 C/m², and two programs' values can differ by 0.02 C/m², so e and the figures that follow from it are rough.", "The remaining notes are on the crystal's structure and ground state.", "Another structure of this formula, one from the Materials Project in space group I-42d, lies 15 meV per atom below the crystal."]}, "run_times": {"this_property": ["r²SCAN+rVV10 finite-difference Γ-point phonons with their ground state (8 atoms, 96 k-points): 2.4 min on 16 vCPUs (AMD EPYC).", "r²SCAN DFPT permittivity and Born charges with their ground state (8 atoms, 96 k-points, 450-point k-mesh for the density and further k-points of its own for the field's response): 2.1 min on 16 vCPUs (AMD EPYC).", "r²SCAN+rVV10 single point with Berry-phase polarisation, 9 runs (8 atoms, 320 k-points): 61 s to 1.8 min each on 16 vCPUs (AMD EPYC), summing to 13 min.", "Together these used 4.6 vCPU-hours."]}}